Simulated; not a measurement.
{"material": "amorphous Si₄₄H₃₈B₁₈ at 1.761 g/cm³", "nominal_atomic_percent": {"B": 18.0, "H": 38.0, "Si": 44.0}, "how_its_cells_were_made": "Learned potentials (NEPs) cooled 6 melts of about 138 atoms (starting temperature 2200 to 2400 K) at 5.1 to 84 K/ps, at the stated density. Of several coolings of each, the amorphous one of lowest energy was annealed by the learned potential PET-MAD. The amorphous ones were 6 from NEP89. VASP, in r²SCAN+rVV10 without spin, then relaxed each glass's atoms at 0 K. Springs hindered gas molecules from forming while it was hot. The density is an input. So fast a quench leaves far more dangling bonds than a real film has, and the composition may really crystallise or unmix.", "caution": "Some of these results are doubtful; see the notes after them.", "cell": "Number 5 of 5. One cell's values scatter about the glass's.", "atoms_in_the_cell": {"B": 25, "H": 53, "Si": 61}, "structure": {"method": "A learned potential's quench, last relaxed in r²SCAN+rVV10 by our DFT code.", "cubic_cell_side_angstrom": 12.43, "positions_angstrom": {"B": [[5.89, 0.93, 8.88], [1.78, 9.67, 0.32], [11.07, 5.53, 9.58], [12.02, 11.48, 0.57], [11.56, 8.69, 0.61], [4.24, 0.53, 9.09], [0.42, 8.97, 11.87], [9.59, 9.27, 7.53], [1.28, 9.72, 2.01], [6.92, 9.1, 6.21], [11.35, 1.72, 8.31], [3.64, 11.48, 10.01], [7.8, 6.08, 10.0], [0.79, 8.38, 1.04], [7.88, 10.01, 7.6], [12.09, 9.12, 2.22], [9.45, 4.22, 7.0], [1.28, 11.2, 1.03], [12.3, 1.04, 9.82], [11.02, 10.22, 1.29], [0.69, 10.72, 11.86], [8.63, 9.72, 6.15], [12.41, 10.88, 2.21], [10.47, 10.07, 10.55], [11.46, 10.1, 11.97]], "H": [[10.68, 7.77, 0.45], [6.08, 9.92, 5.95], [3.84, 1.68, 9.58], [6.3, 0.31, 5.59], [8.55, 12.29, 9.21], [3.44, 0.54, 8.19], [8.88, 10.59, 5.36], [9.16, 8.88, 2.1], [4.58, 8.39, 1.13], [6.35, 10.36, 10.22], [11.46, 0.53, 10.52], [12.28, 11.51, 3.21], [11.15, 6.75, 9.66], [11.97, 5.02, 8.95], [5.09, 9.8, 8.27], [9.5, 8.16, 7.99], [11.79, 2.24, 9.46], [8.03, 2.15, 10.87], [2.08, 9.33, 2.99], [2.97, 10.44, 6.98], [9.1, 3.08, 7.04], [7.57, 11.35, 0.05], [8.23, 0.52, 6.91], [9.14, 1.44, 4.75], [9.42, 9.49, 10.5], [9.72, 8.96, 6.22], [8.0, 2.28, 0.85], [11.26, 9.29, 9.85], [0.6, 8.26, 10.91], [10.08, 0.13, 2.92], [9.91, 10.48, 1.64], [2.54, 11.15, 9.67], [11.58, 0.15, 0.44], [4.96, 11.24, 6.96], [7.42, 3.4, 8.36], [7.06, 8.97, 0.08], [7.35, 11.55, 3.34], [3.62, 11.47, 11.3], [8.41, 7.08, 10.32], [10.97, 7.6, 5.19], [10.38, 11.15, 9.95], [10.1, 1.82, 12.06], [5.26, 10.6, 0.01], [1.04, 11.28, 10.88], [2.9, 9.5, 12.41], [2.08, 12.08, 1.14], [10.17, 1.78, 8.44], [11.77, 8.56, 3.22], [7.69, 9.4, 8.61], [6.53, 0.92, 9.9], [10.83, 4.16, 6.69], [6.23, 12.32, 8.15], [0.13, 7.54, 6.92]], "Si": [[7.34, 2.76, 12.04], [12.29, 12.34, 8.19], [4.82, 4.47, 9.09], [9.28, 5.21, 8.83], [3.28, 3.41, 5.65], [12.33, 1.56, 4.82], [2.97, 9.4, 4.46], [11.48, 5.35, 2.95], [1.33, 5.79, 3.18], [8.29, 5.92, 1.49], [1.7, 10.22, 6.2], [11.24, 4.98, 11.49], [4.86, 1.96, 2.22], [6.42, 10.48, 2.87], [4.88, 4.71, 2.57], [2.75, 3.93, 3.4], [5.61, 3.54, 5.88], [3.5, 0.78, 10.97], [3.98, 7.34, 0.24], [3.19, 0.72, 3.32], [8.32, 4.23, 3.18], [3.86, 7.42, 5.53], [4.97, 12.1, 5.77], [10.85, 2.95, 0.25], [5.47, 6.62, 4.01], [1.33, 2.05, 2.88], [2.04, 3.96, 10.7], [4.24, 3.92, 11.34], [0.93, 4.89, 0.02], [5.2, 5.4, 0.35], [7.35, 5.18, 11.86], [0.68, 8.69, 7.72], [10.55, 6.08, 0.92], [6.88, 8.58, 4.19], [10.3, 3.28, 2.51], [11.96, 2.94, 6.8], [7.8, 11.99, 7.97], [4.35, 11.11, 3.73], [1.09, 0.05, 6.21], [5.93, 6.54, 9.26], [6.33, 3.06, 3.61], [4.3, 7.92, 10.36], [3.15, 1.08, 5.65], [4.98, 10.07, 9.74], [2.54, 5.14, 8.73], [1.86, 6.73, 1.11], [11.22, 10.17, 8.45], [8.78, 5.16, 5.34], [6.62, 10.32, 0.54], [2.44, 7.48, 8.91], [5.1, 1.94, 12.3], [6.56, 5.66, 5.79], [1.35, 1.73, 10.98], [8.61, 7.77, 2.89], [6.11, 2.75, 8.03], [5.92, 7.49, 7.06], [10.28, 1.32, 3.79], [1.96, 6.08, 5.36], [10.14, 6.72, 4.32], [1.47, 4.36, 6.85], [0.69, 2.6, 0.67]]}}, "density": {"method": "It's an input.", "g_per_cm3": 1.76}, "pressure": {"method": "The static pressure at that density, in r²SCAN+rVV10 by our DFT code.", "known_error": "It was within 1.5 GPa of VASP's in 19 films. It depends on the quench, and isn't a prediction of a deposited film's stress.", "gpa": -0.1}, "thermal_conductivity": {"method": "Calculated by the harmonic theory of Allen and Feldman, in r²SCAN+rVV10 without spin, by our plane-wave PAW DFT code. That relaxed the cell's atoms again at its volume, to 0.003 eV/Å, and found its force constants by perturbation theory, at 500 eV and the k-point (¼, ¼, ¼). They were interpolated to 4×4×4 wavevectors. The long-ranged forces of the Born charges are left out in this cell, where the filled and empty levels at that k-point, which may be a defect's, lie within 0.5 eV, and the levels there are smeared by 0.05 eV. A mode's diffusivity sums its couplings to the others by the heat flux, and we gave that sum's delta function a Gaussian's standard deviation of 1.2 meV, which is four spacings of the lower half of the modes. The modes have Bose–Einstein statistics, and the structure is frozen at every temperature. Anharmonicity, the long free paths of sound waves, any electrons' heat and a film's interfaces are left out.", "known_error": "It failed its check, and can read far too low. For 17 films of silicon nitride, silicon and carbon at room temperature, it gave a median 0.7 of the measured value, and 0.4 to 1.0 for eight in ten. It told them apart no better than one constant does. Hydrogenated silicon came out at a third of the measured value, and a bulk diamond-like carbon at under a tenth. Three carbon films read 0.8 to 1.5 at room temperature, and 0.4 to 0.9 at 100 K.", "at_300_k_w_per_m_k": 0.447, "along_x_y_and_z_at_300_k_w_per_m_k": [0.413, 0.396, 0.531], "by_temperature_w_per_m_k": {"100 K": 0.281, "150 K": 0.356, "200 K": 0.401, "250 K": 0.428, "300 K": 0.447, "400 K": 0.468, "500 K": 0.479, "600 K": 0.486}}, "notes_on_the_results": {"caution": ["Some or all of this glass's cells have partly unmixed, into domains about as wide as a cell. So the values can depend on the cell's size, and needn't be a uniform glass's."], "remarks": ["At this density 1 of the 6 melts ended with a large hole, or with no network that runs through the cell in all three directions, and is left out."]}, "run_times": ["r²SCAN+rVV10 relaxation, perturbation theory and Allen–Feldman sums in our DFT code (139 atoms): 1,815 s on 16 vCPUs (AMD EPYC)."]}